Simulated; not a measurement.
{"formula": "GdTbAg2S4", "space_group": "Cmm2", "property": "refractive index and optical absorption", "method": {"name": "r²SCAN by independent particles, moved to HSE06's gap, without excitons, local fields, phonons or spin–orbit coupling", "program": "our DFT code", "known_error": "We have no test on magnets or with 4f electrons held in the core, and in our tests on 54 other crystals with direct gaps over 1.2 eV, it missed the refractive index measured below the gap by 3% on average."}, "notes": ["In a magnet one shift for all transitions is crude, and those within an ion's own shell, which colour many such crystals, are missing. The 4f electrons of Tb are held in the core, so every transition from or to them is missing, and the real crystal can absorb light below these onsets. r²SCAN misplaces the f levels of Gd, so the transitions from or to them are unreliable.", "Spin–orbit coupling, which is left out, may lower the onsets.", "The onsets share the error of HSE06's gap. In our tests on 80 compounds of Cu or Ag, HSE06 missed the measured gap by 0.35 eV on average, and was usually too narrow.", "The remaining notes are on the crystal's structure and ground state.", "Tb is calculated as trivalent, with its 4f electrons held in the core, so their moment and levels are left out. Its PAW file is pslibrary's, regenerated with an added f projector that was set by agreement with VASP.", "The gap in r²SCAN is typically 20 to 30% too narrow, by our tests.", "r²SCAN can choose the wrong magnetic order, or give one to a crystal that really has none."], "structure": {"cell": {"a": 9.284, "b": 9.293, "c": 4.128}, "sites": [["Ag", "4c", 0.25, 0.25, 0], ["Gd", "2a", 0, 0, 0.2346], ["Tb", "2b", 0, 0.5, 0.7681], ["S", "4d", 0.2017, 0, 0.7372], ["S", "4e", 0, 0.3004, 0.2637]], "relaxed_in": "r²SCAN", "starting_structure": "a calculated one from the Open Quantum Materials Database"}, "values": {"refractive_index_at_long_wavelengths": 2.59, "electronic_permittivity": 6.7, "refractive_index_at_589_nm": 2.8, "refractive_index_at_589_nm_by_polarisation": {"along a": 2.83, "along b": 2.82, "along c": 2.74}, "birefringence_at_long_wavelengths": 0.092, "birefringence_at_589_nm": 0.097, "abbe_number": null, "onset_of_direct_absorption_at_1_per_μm_eV": 2.75, "onset_above_band_gap_eV": 0.53, "onset_of_direct_absorption_at_10_per_μm_eV": 3.21, "direct_absorption_at_589_nm_per_μm": 0, "efficiency_of_an_ideal_solar_cell_0.5_μm_thick_by_direct_absorption_percent": 6.2}, "ground_state": {"method": "r²SCAN", "program": "our DFT code", "energy_above_hull_meV_per_atom": 0, "magnetic_order_without_the_4f_moments_of_Tb": "antiferromagnetic"}, "notes_on_the_results": {"notes": ["Every transition is moved up by 0.58 eV, which makes the least direct gap 2.23 eV, as in HSE06. That is also its band gap.", "The transition across r²SCAN's least direct gap is forbidden or nearly so: its Kane energy 2|p|²/m is under 0.01 eV. The first transition at that point whose mean Kane energy is 1 eV or more lies 0.51 eV higher.", "Direct absorption that is under 1 per μm, but can still matter in a thick piece, begins at the least direct gap of 2.23 eV.", "Some polarisation reaches 1 per μm at 2.72 eV, and at 2.93 eV all of them do, a spread of 0.21 eV. By axis, it is first reached at 2.89 eV along a, 2.93 eV along b and 2.72 eV along c.", "Up to 9 eV, the mean ε₂, smoothed by 0.1 eV, has peaks of 9.2 at 4.7 eV and 6.7 at 8.1 eV.", "The mean index rises by 0.2157 from 656 to 486 nm, for an Abbe number of 8.3, which doesn't count, since the crystal absorbs at or near those wavelengths.", "Sunlight (AM1.5G) offers 10.2 mA/cm² above the band gap of 2.23 eV, of which a film 500 nm thick on a mirror, with no reflection at its front, absorbs 3.5. With only the radiative loss of a perfect absorber with that gap, a film's efficiency would be 6.2%."]}, "run_times": {"this_property": ["Our DFT code, HSE06 single point with band energies (16 atoms, 3×3×3 k-mesh, bands at 4 k-points, spin-polarised): 8.7 min on 16 vCPUs (Intel Xeon).", "Our DFT code, r²SCAN single point with independent-particle optics (16 atoms, 96 k-points, 48-point k-mesh for the optics, 192 bands, k·p interpolation between the k-points, spin-polarised): 2.8 min on 16 vCPUs (Intel Xeon).", "Our DFT code, r²SCAN single point with independent-particle optics (16 atoms, 96 k-points, 1 k-point for the optics, 61 empty bands, spin-polarised): 60 s on 16 vCPUs (Intel Xeon).", "Together these used 3.3 vCPU-hours."]}}